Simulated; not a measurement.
{"formula": "LuPu2O4", "space_group": "Fd-3m", "property": "electric field gradients and quadrupole couplings", "method": {"name": "r²SCAN+U (U = 1 eV on Pu)", "program": "dft", "known_error": "In our tests on 74 crystals, none a known magnet or with a U, 83 quadrupole couplings lay typically 10% from the measured ones, but small ones can be far off, and in four salts with nearly degenerate d orbitals Fe's Mössbauer splittings were mostly 1.6 to 3 times too large."}, "notes": ["The gradients are for atoms at rest. Vzz is the tensor's principal value of largest size. A coupling is the size of eQVzz/h, for the isotope's tabulated quadrupole moment Q (Stone, IAEA, INDC(NDS)-0833, 2021).", "Spin–orbit coupling is left out, which can move the gradients at and beside Lu and Pu. In our tests it moved some heavy elements' by next to nothing, and Bi's in Bi₂Se₃ by over half.", "The remaining notes are on the crystal's structure and ground state.", "The ground state's moments on plutonium are the spins alone, without the orbital moments that spin–orbit coupling brings. The real moments on plutonium, and their order, may be quite different, and in many such metals they vanish.", "r²SCAN+U can choose the wrong magnetic order, or give one to a crystal that really has none."], "caution": "Some of these results are doubtful; see the notes after them.", "values": {"sites": {"Lu": {"Vzz_1e21_V_per_m2": 1.56, "asymmetry": 0.75, "isotope": "175Lu", "quadrupole_coupling_size_MHz": 131, "highest_NQR_line_MHz": 26.5}, "Pu": {"Vzz_1e21_V_per_m2": null}, "O": {"Vzz_1e21_V_per_m2": -0.95, "asymmetry": 0.04, "Vzz_axis": "towards a neighbouring Lu", "isotope": "17O", "quadrupole_coupling_size_MHz": 0.587, "highest_NQR_line_MHz": 0.176}}}, "structure": {"origin_choice": 2, "cell": {"a": 9.782}, "sites": [["Lu", "8a", 0.125, 0.125, 0.125], ["Pu", "16d", 0.5, 0.5, 0.5], ["O", "32e", 0.2495, 0.2495, 0.2495]], "relaxed_in": "r²SCAN+U (U = 1 eV on Pu)", "starting_structure": "a calculated one from the Open Quantum Materials Database"}, "ground_state": {"method": "r²SCAN+U", "program": "dft", "energy_above_hull_meV_per_atom": 204, "magnetic_order": "ferromagnetic"}, "notes_on_the_results": {"notes": ["In 10²¹ V/m², Vzz comes out as +18.9 (asymmetry 0.50) at Pu. That isn't given as a value, since the f shell may be partly filled, and this calculation can't be relied on for which of its orbitals are filled.", "Among the atoms of O, Vzz lies along 4 different directions.", "By Löwdin's projections, O's p orbital along the axis of Vzz holds 1.64 electrons, and the two across it 1.64 each on average. These counts move charge from anions to cations, so they compare only between sites with like neighbours, and to about 0.03 electron. In our tests an imbalance of under 0.2 electron followed the gradient poorly.", "At Lu, a coarser mesh of k-points may change the gradient by up to a quarter, or by 0.04 × 10²¹ V/m² where it is small.", "The gradients are those of the magnetic state, whose order, uneven filling of the orbitals or slight distortion can give a site a gradient or an asymmetry that the structure's symmetry forbids. Where it makes a site's atoms differ, the largest is given. Vzz runs from −0.95 to −0.38 at O and from +16.9 to +18.9 at Pu. An NQR line leaves out the hyperfine field of that order, which would split it.", "The remaining notes are on the crystal's structure and ground state.", "The lowest calculated mixture of competing phases rests on the fitted energy of Pu, with which that metal's compounds can be off by 1 eV for each of its atoms. Alloys and other metal-rich compounds of Pu are left out in r²SCAN+U, and one of them might lower the mixture.", "An order of the f orbitals strains the crystal by up to 1.3% and shifts atoms by up to 0.03 Å, which is averaged out in the structure that is given.", "The electrons with a U may settle in several states, and this is the lowest that a search found in this cell. An order of f orbitals can distort a crystal far more here than it really does.", "The crystal comes out as a metal with its U, which suits insulators: a U favours moments, and an order of charges or orbitals that would open a gap can be missed.", "Spin–orbit coupling takes the ground state's density of states at the Fermi level from 0.05 to 0.09 per eV per atom."]}, "run_times": {"this_property": ["r²SCAN+U single point with electric field gradients, 2 runs (14 atoms, spin-polarised): 1.8 min (384 k-points) and 4.8 min (800 k-points) on 16 vCPUs (Intel Xeon).", "r²SCAN+U single point (14 atoms, 384 k-points, spin-polarised): 2.7 min on 16 vCPUs (Intel Xeon).", "Together these used 2.5 vCPU-hours."]}}